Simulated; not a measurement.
{"material": "amorphous La₂Hf₂O₇", "defect": "Si in place of Hf", "method": "These results are calculated by density functional theory, in the hybrid HSE06 unless a key names another functional. The film is modelled by 6 periodic cells, with no surface, which were chosen from 8 for a low energy and a wide gap. First the learned potential PET-MAD-S 1.6 quenched them from the melt at about 80 K/ps, with springs to keep hot anions from pairing. r²SCAN then aged each by keeping whichever of over 100 local disturbances lowered it, and r²SCAN+rVV10 relaxed it to zero stress. Plain r²SCAN then relaxed its atoms once more. Each site is a random Hf atom of a cell. The film only relaxes about the defect, and isn't melted or annealed with it, so an impurity that was there during growth may be bonded otherwise. Our plane-wave PAW DFT code relaxed each charge at fixed volume and spin, first in r²SCAN (500 eV) from distorted starts and from the neighbouring charges' structures, and then in HSE06 (450 eV) from the best of those, at Γ. Spin–orbit coupling and zero-point motion are left out. Charged cells have Kumagai and Oba's correction, and vertical levels that of Gake et al., both in our own code, with the film's dielectric constants from perturbation theory in r²SCAN, at Γ in one to three of its cells.", "known_error": "In our tests, mostly on vacancies, H and main-group guests in oxides and nitrides, a site's thermodynamic level in HSE06 moved by 0.05 eV in VASP at the same structures (root mean square), by 0.2 in a cell four times as large, and by 0.2 with 60% more starts, which moved a mean of six sites by 0.1. Most hardly moved, and a few by 1 eV or more. Those starts moved HSE06's vertical levels by 0.4 eV, and formation energies in both HSE06 and r²SCAN by 0.2, apart from two sites in Si₃N₄. Where we compared them, HSE06's gaps of such cells lay from about 1.5 eV under measured ones (SiO₂ and AlN) to about 1 over (Nb₂O₅), so whether a level near an edge is in a real film's gap isn't settled.", "check_against_measurements": "In HSE06, eleven vertical levels in amorphous oxides were 0.9 eV from measured absorption, photoemission and detrapping energies (root mean square), which misses our bar of 0.6, though an absorption also has the attraction that these leave out. The error in a change was 1.2 eV, against 2.1 for predicting none. HSE06's thermodynamic levels in two silicate glasses failed against redox potentials in melts: under 80% of pairs were in order, and changes were worse than predicting none. A melt compensates each charge and these cells don't, and the errors follow the defect's charge, by about 1 eV for each unit.", "definitions": "A level is the Fermi level at which two relaxed charges are equal in energy, whatever barrier lies between them. A vertical level keeps the atoms of its first charge, and has no attraction between electron and hole. Each method's edges are its own highest filled and lowest empty levels of the same cell with nothing added. They can be tail states, and they and the film's own traps can lie on the miscoordinated atoms that a fast quench leaves. U is the level at which a charge gains an electron less that at which it loses one. It is given only at sites where every carrier is on or beside the defect, and the spin on the Si changes in both steps with no bond between anions made or broken, so its mean needn't be the difference of the mean levels. A carrier counts as spread if under about half of it lies in a sphere of 15 atoms' volume. So small a cell can't hold a shallow, hydrogen-like state. A state with no unpaired electron is spin-restricted. Each method has its own state of each charge, which is the lowest that it found, except that one with a spread carrier has to be 0.7 eV lower to count, and one with a carrier trapped elsewhere 0.5 eV. Charges that weren't tried can be lower, as the film itself can trap further carriers. A bond is any contact within 0.45 Å of the covalent radii's sum that no third atom bridges at over 80°. Formation energies have the Fermi level at the method's own valence edge, and exchange atoms with Si and hcp Hf. They leave out what the glass itself gained, where undoing the defect shows a gain. If the Si held all the change, its formal valence would be the charge plus 4.", "charges_tried": ["+1", "0", "−1", "−2"], "sites": 6, "levels": [{"charges": "+1/0", "above_valence_edge_in_hse06_ev": {"mean": 0.74, "standard_deviation": 0.1, "sites": 6}, "below_conduction_edge_in_hse06_ev": {"mean": 4.59, "standard_deviation": 0.12, "sites": 6}, "above_valence_edge_by_site_in_hse06_ev": [0.8, 0.6, 0.68, 0.76, 0.71, 0.9], "above_valence_edge_where_all_carriers_are_on_or_beside_the_defect_in_hse06_ev": {"mean": 0.66, "standard_deviation": 0.06, "sites": 3}, "above_valence_edge_in_r2scan_ev": {"mean": 0.06, "standard_deviation": 0.16, "sites": 6}, "notes_on_hse06": ["At 3 of the 6 sites a carrier lies mainly on the film's atoms beyond the defect's first neighbours at charge +1, in a trap that the film has anyway or that the defect made.", "At 3 of the 6 sites the spin changes on the atoms beside the Si, and hardly on the Si itself."]}, {"charges": "0/−1", "above_valence_edge_in_hse06_ev": {"mean": 4.64, "standard_deviation": 0.32, "sites": 6}, "below_conduction_edge_in_hse06_ev": {"mean": 0.69, "standard_deviation": 0.3, "sites": 6}, "above_valence_edge_by_site_in_hse06_ev": [4.64, 4.32, 4.42, 4.64, 4.58, 5.23], "above_valence_edge_where_all_carriers_are_on_or_beside_the_defect_in_hse06_ev": {"mean": 5.23, "sites": 1}, "above_valence_edge_in_r2scan_ev": {"mean": 3.71, "standard_deviation": 0.13, "sites": 6}, "notes_on_hse06": ["At 5 of the 6 sites a carrier lies mainly on the film's atoms beyond the defect's first neighbours at charge −1, in a trap that the film has anyway or that the defect made."]}, {"charges": "−1/−2", "above_valence_edge_in_hse06_ev": {"mean": 4.36, "standard_deviation": 0.3, "sites": 6}, "below_conduction_edge_in_hse06_ev": {"mean": 0.97, "standard_deviation": 0.31, "sites": 6}, "above_valence_edge_by_site_in_hse06_ev": [4.29, 4.27, 4.87, 4.54, 4.2, 4.01], "above_valence_edge_where_all_carriers_are_on_or_beside_the_defect_in_hse06_ev": {"mean": 4.01, "sites": 1}, "above_valence_edge_in_r2scan_ev": {"mean": 3.75, "standard_deviation": 0.26, "sites": 6}, "notes_on_hse06": ["At 5 of the 6 sites a carrier lies mainly on the film's atoms beyond the defect's first neighbours at charge −1, in a trap that the film has anyway or that the defect made."]}, {"charges": "0/−2", "above_valence_edge_in_hse06_ev": {"mean": 4.5, "standard_deviation": 0.14, "sites": 6}, "below_conduction_edge_in_hse06_ev": {"mean": 0.83, "standard_deviation": 0.13, "sites": 6}, "above_valence_edge_by_site_in_hse06_ev": [4.47, 4.3, 4.64, 4.59, 4.39, 4.62], "above_valence_edge_in_r2scan_ev": {"mean": 3.73, "standard_deviation": 0.15, "sites": 6}}], "vertical_levels": [{"from_charge": "+1", "to_charge": "0", "above_valence_edge_in_hse06_ev": {"mean": 2.75, "standard_deviation": 0.19, "sites": 3}, "below_conduction_edge_in_hse06_ev": {"mean": 2.58, "standard_deviation": 0.07, "sites": 3}, "above_valence_edge_by_site_in_hse06_ev": [null, 2.53, 2.82, null, 2.9, null], "notes_on_hse06": ["At 3 of the 6 sites there is no value, as a carrier lay away from the defect, the orbital nearest the gap wasn't the defect's, the changed state wasn't found on it, or a calculation failed. The mean leaves such sites out."]}, {"from_charge": "−1", "to_charge": "0", "above_valence_edge_in_hse06_ev": {"mean": 2.98, "sites": 1}, "below_conduction_edge_in_hse06_ev": {"mean": 2.39, "sites": 1}, "above_valence_edge_by_site_in_hse06_ev": [null, null, null, null, null, 2.98], "notes_on_hse06": ["At 5 of the 6 sites there is no value, as a carrier lay away from the defect, the orbital nearest the gap wasn't the defect's, the changed state wasn't found on it, or a calculation failed. The mean leaves such sites out."]}, {"from_charge": "−2", "to_charge": "−1", "above_valence_edge_in_hse06_ev": {"mean": 1.73, "standard_deviation": 0.27, "sites": 6}, "below_conduction_edge_in_hse06_ev": {"mean": 3.6, "standard_deviation": 0.33, "sites": 6}, "above_valence_edge_by_site_in_hse06_ev": [1.85, 1.76, 1.75, 1.48, 1.39, 2.15]}], "u_by_charge_in_hse06_ev": {"−1": {"mean": -1.22, "sites": 1}}, "states_in_hse06": [{"charge": "+1", "sites_by_where_its_carriers_lie": {"some trapped elsewhere in the film": 3, "on or beside the defect": 3}, "sites_where_it_is_the_lowest_of_the_charges_tried_somewhere_in_the_gap": 6, "sites_by_unpaired_electrons": {"1": 6}, "sites_by_element_with_most_spin": {"O": 6}, "the_guests_spin_and_bonds_are_of": "the 3 of these sites with no carrier elsewhere", "spin_on_the_added_Si_where_the_state_has_unpaired_electrons": {"mean": -0.01, "standard_deviation": 0.0, "sites": 3}, "bonds_of_the_added_Si": {"O": {"mean_number": 5.0, "mean_length_angstrom": 1.73}}, "formation_energy_in_r2scan_ev": {"mean": 2.31, "standard_deviation": 0.57, "sites": 6}}, {"charge": "0", "sites_where_it_is_the_lowest_of_the_charges_tried_somewhere_in_the_gap": 6, "sites_by_unpaired_electrons": {"0": 6}, "bonds_of_the_added_Si": {"O": {"mean_number": 4.2, "mean_length_angstrom": 1.66}}, "formation_energy_in_r2scan_ev": {"mean": 2.36, "standard_deviation": 0.5, "sites": 6}}, {"charge": "−1", "sites_by_where_its_carriers_lie": {"some trapped elsewhere in the film": 5, "on or beside the defect": 1}, "sites_where_it_is_the_lowest_of_the_charges_tried_somewhere_in_the_gap": 1, "sites_by_unpaired_electrons": {"1": 6}, "sites_by_element_with_most_spin": {"La": 3, "Hf": 2, "Si": 1}, "the_guests_spin_and_bonds_are_of": "the 1 of these sites with no carrier elsewhere", "spin_on_the_added_Si_where_the_state_has_unpaired_electrons": {"mean": 0.37, "sites": 1}, "bonds_of_the_added_Si": {"O": {"mean_number": 4.0, "mean_length_angstrom": 1.7}}, "formation_energy_in_r2scan_ev": {"mean": 6.07, "standard_deviation": 0.47, "sites": 6}}, {"charge": "−2", "sites_by_where_its_carriers_lie": {"on or beside the defect": 6}, "sites_where_it_is_the_lowest_of_the_charges_tried_somewhere_in_the_gap": 6, "sites_by_unpaired_electrons": {"0": 6}, "bonds_of_the_added_Si": {"O": {"mean_number": 3.0, "mean_length_angstrom": 1.69}, "La": {"mean_number": 0.7, "mean_length_angstrom": 3.34}, "Hf": {"mean_number": 0.2, "mean_length_angstrom": 2.93}}, "formation_energy_in_r2scan_ev": {"mean": 9.83, "standard_deviation": 0.44, "sites": 6}}], "film": {"cells": 6, "atoms_in_a_cell": {"Hf": 20, "La": 20, "O": 70}, "atoms_of_all_its_cells_by_number_of_bonds_in_r2scan": {"Hf": {"5": 11, "6": 97, "7": 12}, "La": {"5": 4, "6": 22, "7": 49, "8": 41, "9": 4}, "O": {"2": 1, "3": 117, "4": 283, "5": 19}}, "density_in_r2scan_rvv10_g_per_cm3": 7.65, "static_dielectric_constant_in_r2scan": 21.95, "electronic_dielectric_constant_in_r2scan": 4.19, "gap_in_hse06_ev": 5.33, "gap_in_r2scan_ev": 4.24, "cells_found_to_trap_one_hole_stably_with_nothing_added_in_hse06": "6 of 6", "level_of_that_hole_above_valence_edge_in_hse06_ev": {"mean": 0.78, "standard_deviation": 0.09, "sites": 6}, "cells_found_to_trap_one_electron_stably_with_nothing_added_in_hse06": "6 of 6", "level_of_that_electron_above_valence_edge_in_hse06_ev": {"mean": 4.6, "standard_deviation": 0.2, "sites": 6}}, "run_times": ["a batch of r²SCAN relaxations in our DFT code, 158 runs (110 atoms): 16 to 1,272 s each on 16 vCPUs (AMD EPYC, Intel Xeon).", "a batch of HSE06 relaxations in our DFT code, 39 runs (110 atoms): 73 to 1,810 s each on 16 vCPUs (AMD EPYC).", "a batch of HSE06 single points in our DFT code, 6 runs (110 atoms): 141 to 196 s each on 16 vCPUs (AMD EPYC)."]}